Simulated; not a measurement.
{"formula": "ZrNb3C4", "space_group": "R-3m", "property": "electron–phonon coupling and superconductivity", "method": {"name": "Harmonic phonons and their coupling to the electrons by linear response in r²SCAN, without spin–orbit coupling, and then the isotropic Eliashberg equations, with an assumed μ* of 0.13, the conventional value (arXiv:cond-mat/9604124), which we take at the phonons' root mean square energy", "program": "dft", "known_error": "In our tests on 39 superconductors it gave 0.3 to 5.5 times the measured transition temperature, and typically 1.3 times, on 20 its λ was typically 1.5 times the value inferred from experiment, and a few metals that hardly superconduct, or don't, got transitions of up to 12 K."}, "notes": ["The mesh of phonons stands for a supercell 13 Å wide. The electrons' smearing of 0.4 eV, with which the phonons were calculated, can hide a weak charge-density wave. For the sums over the Fermi surface, the phonons and their coupling were interpolated onto a much denser mesh.", "Our own script gets the gap at 0 K, which is Δ and not 2Δ, from the isotropic transition by Mitrović's fit, the coherence length from that gap, and the penetration depth from λ and the plasma energy, as means over directions for a crystal without defects."], "caution": "Some of these results are doubtful; see the notes after them.", "structure": {"cell": {"a": 3.205, "c": 31.448}, "sites": [["Zr", "3a", 0, 0, 0], ["Nb", "3b", 0, 0, 0.5], ["Nb", "6c", 0, 0, 0.2482], ["C", "6c", 0, 0, 0.1259], ["C", "6c", 0, 0, 0.3778]], "relaxed_in": "r²SCAN", "starting_structure": "a calculated one from the Materials Project"}, "values": {"electron_phonon_coupling_lambda": 0.9, "lambda_by_the_element_that_moves": {"Zr": 0.1, "Nb": 0.58, "C": 0.22}, "three_lowest_branches_share_of_lambda_percent": 39, "most_strongly_coupled_share_of_the_zone_that_gives_half_of_lambda_percent": 44, "superconducting_temperature_K": 14, "superconducting_temperature_at_other_mu_star_K": {"0.10": 17, "0.16": 11}, "superconducting_temperature_anisotropic_K": 14, "superconducting_temperature_by_mcmillans_formula_K": 15, "superconducting_temperature_by_allen_and_dynes_formula_K": 16, "superconducting_gap_meV": 2.2, "gap_spread_percent": 31, "london_penetration_depth_nm": 49, "coherence_length_nm": 32, "sommerfeld_coefficient_with_phonon_enhancement_mJ_per_K2_per_mol_of_formula_units": 12, "states_of_both_spins_at_fermi_level_per_eV_per_atom": 0.33, "plasma_energy_eV": 5.6, "root_mean_square_fermi_speed_1e6_m_per_s": 0.65, "coupling_weighted_logarithmic_mean_phonon_energy_meV": 26, "coupling_weighted_root_mean_square_phonon_energy_meV": 39, "lambda_times_mean_square_phonon_energy_meV2": 1400, "phonon_energy_below_which_half_of_lambda_lies_meV": 22, "highest_phonon_energy_meV": 83}, "ground_state": {"method": "r²SCAN", "program": "dft", "energy_above_hull_meV_per_atom": 9, "magnetic_order": "none"}, "notes_on_the_results": {"notes": ["The anisotropic transition temperature is from equations that let the gap vary over the Fermi surface, and follow the density of states away from the Fermi level. At a quarter of that temperature, the middle 90% of the states at the Fermi level have gaps of 2.00 to 2.72 meV, a spread of 31% of their mean.", "With an eighth of the points on the mesh for the Fermi surface, λ comes out 2% lower, and the transition 0.5 K lower. The full mesh's density of states is within 3% of the converged one. The phonons' own mesh wasn't refined. At q = (0, 0, 1.5) and q = (0.5, 0, 0.5) in the reciprocal axes of the cell that is given, where a distortion would double the primitive cell, the phonons are merely interpolated, so an instability there could be missed."]}, "run_times": {"this_property": ["r²SCAN single point (8 atoms, 98 k-points): 3 s on 4 vCPUs (AMD EPYC 9R45).", "r²SCAN single point (8 atoms, 1,024 k-points): 3 s on one H100 GPU.", "r²SCAN relaxation (8 atoms, 432 k-points, 4 steps): 4 s on 16 vCPUs (AMD EPYC).", "r²SCAN DFPT electron–phonon coupling with its ground state, Boltzmann resistivity and Eliashberg equations (8 atoms, 432 k-points, 16-point q-mesh, 8,192-point fine k- and q-mesh): 20 min on 60 vCPUs (AMD EPYC).", "Together these used 20 vCPU-hours and 3 s of an H100."]}}